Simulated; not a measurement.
{"formula": "Ca2YCu4Ge4", "space_group": "Immm", "property": "relaxed structure and formation energy", "method": {"name": "r²SCAN", "program": "dft", "known_error": "On alloys and other crystals with few anions or none in our tests, it missed measured formation enthalpies by 0.05 eV per atom and volumes by 1.5% on average. Its competing phases and elements may have used any of our builds. Put on one zero, their energies agreed within 0.13 meV per atom in nine of ten, but about one magnetic run in fifty ended in another state."}, "notes": ["A learned potential took the relaxation's first steps, and DFT finished it. No distortion of lower symmetry was looked for, except any that an order of spins or orbitals brings, so the crystal may be unstable against one.", "The hull is built from a list of measured and predicted phases of these elements, in the same method. Most of those were relaxed by a learned potential and then loosely by DFT, which in a few left the potential's cell as it was.", "In our tests the cohesive energies of 22 transition metals missed by 0.4 eV per atom on average, and a compound carries its elements' errors in proportion.", "The states at the Fermi level are averaged over about 0.1 eV.", "A label such as Ge1 counts that element's sites, in the structure's order.", "The formation energy is relative to fcc Ca, hcp Y (ferromagnetic in r²SCAN, unlike the real metal; the moments lower that metal by about 40 meV per Y atom), fcc Cu and diamond Ge.", "Our list of phases has no other structure of this formula, so none was compared."], "values": {"formation_energy_eV_per_atom": -0.512, "energy_above_hull_meV_per_atom": 30, "cohesive_energy_eV_per_atom": 4.09, "band_gap_eV": 0.0, "states_at_fermi_level_per_eV_per_atom": 0.4, "unenhanced_sommerfeld_coefficient_mJ_per_K2_per_mol_of_atoms": 0.94, "density_g_per_cm3": 6.06, "volume_Å3_per_atom": 17.78, "magnetic_order": "none", "dimensions_of_bonding": 3, "is_polar": false, "nearest_neighbours_Å": {"Cu–Ge": 2.49, "Y–Ge": 2.96, "Ca–Ge": 3.0}, "neighbours": {"Ca": "6 Ge (2 at 3.00 and 4 at 3.04 Å), 6 Cu (4 at 3.03 and 2 at 3.06 Å) and 1 Ca at 3.56 Å [2 more Ge at 3.56 Å]", "Y": "6 Ge (4 at 2.96 and 2 at 3.02 Å) and 8 Cu at 3.40 Å", "Cu": "4 Ge (1 at 2.49, 2 at 2.55 and 1 at 2.60 Å), 1 Cu at 2.49 Å, 3 Ca (2 at 3.03 and 1 at 3.06 Å) and 2 Y at 3.40 Å [2 more Cu at 3.19 Å]", "Ge1": "2 Cu at 2.49 Å, 1 Ge at 2.54 Å, 2 Y at 2.96 Å and 4 Ca at 3.04 Å", "Ge2": "6 Cu (4 at 2.55 and 2 at 2.60 Å), 2 Ca at 3.00 Å and 1 Y at 3.02 Å [2 more Ca at 3.56 Å]"}, "shortest_distances_of_other_pairs_Å": {"Ca–Y": 3.78}, "lowest_mixture_of_other_formulas": [{"formula": "CaCuGe", "space_group": "Pnma", "share_of_atoms": 0.364, "formation_energy_eV_per_atom": -0.515, "structure_is_from": "the Materials Project"}, {"formula": "Y3Cu4Ge4", "space_group": "Immm", "share_of_atoms": 0.333, "formation_energy_eV_per_atom": -0.689, "structure_is_from": "the Materials Project"}, {"formula": "CaCu2Ge2", "space_group": "I4/mmm", "share_of_atoms": 0.303, "formation_energy_eV_per_atom": -0.414, "structure_is_from": "the Materials Project"}], "energy_above_that_mixture_meV_per_atom": 30}, "structure": {"cell": {"a": 4.232, "b": 6.669, "c": 13.858}, "sites": [["Ca", "4i", 0, 0, 0.3715], ["Y", "2b", 0, 0.5, 0.5], ["Cu", "8l", 0, 0.1866, 0.1696], ["Ge", "4g", 0, 0.3093, 0], ["Ge", "4j", 0.5, 0, 0.2182]], "relaxed_in": "r²SCAN", "before_relaxation": {"source": "a calculated one, made by putting other elements into a structure from the Materials Project or the Crystallography Open Database and relaxing it with the learned potential PET-OMat", "space_group": "Immm", "cell": {"a": 4.268, "b": 6.708, "c": 13.898}, "sites": [["Ca", "4i", 0, 0, 0.3712], ["Y", "2b", 0, 0.5, 0.5], ["Cu", "8l", 0, 0.1877, 0.1699], ["Ge", "4g", 0, 0.3087, 0], ["Ge", "4j", 0.5, 0, 0.2177]]}}, "notes_on_the_results": {"notes": ["No lower state came from starting with parallel spins."]}, "run_times": {"relaxation_and_ground_state": ["The learned potential PET-MAD, first guess at the structure, which DFT may not use (11 atoms): 14 s on 4 vCPUs (AMD EPYC).", "r²SCAN single point, 5 runs (11 atoms): from 15 s (160 k-points, light settings) to 38 s (480 k-points) on 4 vCPUs (AMD EPYC), summing to 1.8 min.", "r²SCAN relaxation (11 atoms, 192 k-points, 5 steps): 11 s on 16 vCPUs (AMD EPYC).", "r²SCAN single point with band energies (11 atoms, 243 k-points, bands at 193 k-points): 18 s on 16 vCPUs (AMD EPYC).", "Together these used 16 vCPU-minutes."]}}